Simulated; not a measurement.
{"formula": "CuGaI4", "space_group": "I-4", "property": "effective masses", "method": {"name": "r²SCAN+rVV10 without spin–orbit coupling or phonons, as the bare bands' conductivity masses, averaged over each edge's carriers at 300 K", "program": "The DFT code and BoltzTraP2 26.3.1", "known_error": "In our tests against HSE06 with spin–orbit coupling, r²SCAN's mean masses were 8% off for the electrons of 12 semiconductors and 13% off for the holes of nine, which were mostly too light."}, "notes": ["A carrier's mass is the harmonic mean over directions.", "The distance to the next band is the least at one k-point, among the states within 0.1 eV of the edge.", "Spin–orbit coupling on its heavy atoms can change the masses markedly.", "Coordinates of k are in the reciprocal axes of the conventional cell.", "The remaining notes are on the crystal's structure and ground state.", "r²SCAN+rVV10 puts Cu's and Ag's filled d levels too high, so such a compound's gap is typically 1 to 2 eV too narrow, and can close.", "With spin–orbit coupling a gap in r²SCAN+rVV10 is usually too narrow, so it needn't be nearer the real one than the gap without."], "values": {"electron_mass_mₑ": 0.88, "electron_masses_by_direction_mₑ": {"in the ab plane": 0.78, "along c": 1.2}, "electron_density_of_states_mass_mₑ": 0.91, "effective_density_of_conduction_states_at_300_K_per_cm3": 2.2e+19, "conduction_bottom_at": "zone-boundary point k = (0, 0, 1)", "distance_to_the_next_conduction_band_eV": 1.68, "hole_mass_mₑ": 1.7, "hole_masses_by_direction_mₑ": {"in the ab plane": 1.7, "along c": 1.6}, "hole_density_of_states_mass_mₑ": 3.8, "effective_density_of_valence_states_at_300_K_per_cm3": 1.9e+20, "valence_top_at": "Γ", "distance_to_the_next_valence_band_eV": 0.0}, "structure": {"cell": {"a": 6.07, "c": 11.472}, "sites": [["Cu", "2a", 0, 0, 0], ["Ga", "2c", 0, 0.5, 0.25], ["I", "8g", 0.2439, 0.2492, 0.3772]], "relaxed_in": "r²SCAN+rVV10", "starting_structure": "a measured one from the Crystallography Open Database"}, "ground_state": {"method": "r²SCAN+rVV10", "program": "dft", "energy_above_hull_meV_per_atom": 0, "magnetic_order": "none"}, "run_times": {"this_property": ["r²SCAN+rVV10 single point with band energies, 2 runs (6 atoms, 4×4×4 k-mesh): 10 s (bands at 39 k-points) and 16 s (bands at 44 k-points) on 4 vCPUs (AMD EPYC).", "r²SCAN+rVV10 single point with band energies, 4 runs (6 atoms, 4×4×4 k-mesh): from 11 s (bands at 320 k-points) to 17 s (bands at 268 k-points) on 16 vCPUs (AMD EPYC), summing to 54 s.", "BoltzTraP2, band interpolation and Boltzmann transport (6 atoms, 4 bands, 573 irreducible k-points): 20 s on 4 vCPUs (AMD EPYC).", "Together these used 17 vCPU-minutes."]}}